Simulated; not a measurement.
{"formula": "YAl3N4", "space_group": "Cm", "property": "a dopant's or impurity's charge states, levels and formation energy", "of": {"defect": "Na on Y's site"}, "series": ["Guests on Y's site in YAl3N4 (Cm)", "Na on Y's site in different crystals"], "results": {"r²SCAN": {"method": {"name": "r²SCAN supercell at one k-point, searched from several starting structures in PBEsol, corrected for its size, and set against HSE06's band edges", "program": "VASP 6.6.1 for the supercells and the alignment of the band edges, and our DFT code for the host's permittivities, gap in HSE06 and competing phases, with our own scripts for the search, the relaxations and the size correction", "known_error": "As it's run here, against 16 measured levels of s and p elements on a site (12 in Si or Ge), this method was 0.09 eV off on average, or 7% of the gap (34% at worst), where guessing mid-gap is 31% off. That passed our mark. It gave no value for 2 more. The tests of the method as it's run here weren't blind: the calculation, and our rules for which values count, were refined after results on those cases had been seen, though nothing was fitted to them. Formation energies were checked only for 8 interstitial 3d metals in Si, and were 0.43 eV (16%) from measured ones on average, and mostly too low.", "formation_energies": "They are VASP's, and aren't shifted to our DFT code's, since no repeat in that code gave one. Only one of the host's elements is set by our DFT code's formation energy of the host. VASP's PAW files here are lighter, and on 247 binary compounds such files' formation energies differed from our DFT code's by 2% on average, but by up to 0.6 eV an ion in oxides."}, "values": {"stable_charges": null, "transition_levels": null, "formation_energy_with_fermi_level_at_valence_band_top_eV": null, "formation_energy_with_fermi_level_in_mid_gap_eV": null}}, "HSE06": {"method": {"name": "HSE06 supercell at one k-point, with the atoms relaxed from where r²SCAN left them after a search in PBEsol, and corrected for its size", "program": "Our DFT code, after the semilocal runs in VASP 6.6.1, with our own scripts for the search, the relaxations and the size correction", "known_error": "As it's run here, against 18 measured levels of s and p elements on a site (13 in Si or Ge), this method was 0.08 eV off on average, or 9% of the gap (36% at worst), and mostly too high, where guessing mid-gap is 32% off. That passed our mark. The tests of the method as it's run here weren't blind: the calculation, and our rules for which values count, were refined after results on those cases had been seen, though nothing was fitted to them."}, "values": {"stable_charges": null, "transition_levels": null}}, "DD-RSH-CAM": {"method": {"name": "DD-RSH-CAM supercell at one k-point, with the atoms relaxed from where r²SCAN left them after a search in PBEsol, and corrected for its size", "program": "Our DFT code, after the semilocal runs in VASP 6.6.1, with our own scripts for the search, the relaxations and the size correction", "known_error": "As it's run here, against 16 measured levels of s and p elements on a site (13 in Si or Ge), this method was 0.10 eV off on average, or 10% of the gap (42% at worst), and mostly too high, where guessing mid-gap is 31% off. That passed our mark. It gave no value for 2 more. The tests of the method as it's run here weren't blind: the calculation, and our rules for which values count, were refined after results on those cases had been seen, though nothing was fitted to them."}, "values": {"stable_charges": null, "transition_levels": null}}}, "explaining_quantities": {"about": "These are for the first supercell, and the charges that came out stable, except those whose energy is only an estimate. Each functional relaxes from the last one's structure, and stops once it's predicted to gain under 8 meV more (16 in r²SCAN, after its first step), so distances may be a few hundredths of an Å off its own minimum, or still the last one's. One k-point can split bonds that should be equal, by as much as 6% for a soft centre in a narrow gap, and so a splitting of that size doesn't show a real distortion. A guest's move off its site may be false too. Orbitals are Kohn–Sham ones at the supercell's one k-point, which misses the band edges, and count from that functional's own valence-band top with no correction for the cell's charge, so they aren't transition levels. The nearest atoms needn't all be bonded.", "host_band_edges_on_r²SCAN's_structure_with_the_mean_potentials_aligned": {"r²SCAN": {"valence_band_top_eV": 0.0, "conduction_band_bottom_eV": 2.99}, "HSE06": {"valence_band_top_eV": -0.67, "conduction_band_bottom_eV": 3.04}}, "r²SCAN": {"moments_and_shares": "within VASP's atomic spheres", "nearest_atoms_of_the_replaced_atom_Å": {"N": [2.13, 2.13, 2.2, 2.21]}, "by_charge": {"+2": {"is_settled": false, "nearest_atoms_Å": {"N": [2.09, 2.11, 2.21, 2.22]}, "guest_off_its_site_Å": 0.48, "the_cell's_moment_μB": 0, "highest_filled_orbital": {"eV": 0.23, "percent_on_the_guest": 3}, "lowest_empty_orbital": {"eV": 0.76, "percent_on_the_guest": 1}}, "+1": {"is_settled": false, "nearest_atoms_Å": {"N": [2.09, 2.1, 2.17, 2.17]}, "guest_off_its_site_Å": 0.51, "largest_move_of_a_host_atom_Å": 0.94, "the_cell's_moment_μB": 1, "moment_on_the_guest_μB": 0.0, "highest_filled_orbital": {"eV": 0.3, "percent_on_the_guest": 3}, "lowest_empty_orbital": {"eV": 1.37, "percent_on_the_guest": 2}}, "-1": {"is_settled": false, "no_atom_moved_in_this_functional": true, "nearest_atoms_Å": {"N": [2.16, 2.16, 2.17, 2.19]}, "guest_off_its_site_Å": 0.16, "largest_move_of_a_host_atom_Å": 0.14, "the_cell's_moment_μB": 1, "moment_on_the_guest_μB": 0.0, "highest_filled_orbital": {"eV": 0.37, "percent_on_the_guest": 2}, "lowest_empty_orbital": {"eV": 0.83, "percent_on_the_guest": 1}}, "-2": {"is_settled": false, "no_atom_moved_in_this_functional": true, "nearest_atoms_Å": {"N": [2.16, 2.16, 2.21, 2.22]}, "guest_off_its_site_Å": 0.05, "largest_move_of_a_host_atom_Å": 0.08, "the_cell's_moment_μB": 0, "highest_filled_orbital": {"percent_on_the_guest": 1}, "lowest_empty_orbital": {"eV": 3.88, "percent_on_the_guest": 0}}}}, "HSE06": {"moments_and_shares": "Hirshfeld's and Voronoi's, in our DFT code", "nearest_atoms_of_the_replaced_atom_Å": {"N": [2.12, 2.12, 2.19, 2.21]}, "by_charge": {"+3": {"is_settled": false, "nearest_atoms_Å": {"N": [2.14, 2.22, 2.22, 2.28, 2.3]}, "guest_off_its_site_Å": 0.46, "largest_move_of_a_host_atom_Å": 1.82, "the_cell's_moment_μB": 1, "moment_on_the_guest_μB": 0.01, "highest_filled_orbital": {"eV": 0.66, "percent_on_the_guest": 2}, "lowest_empty_orbital": {"eV": 3.04, "percent_on_the_guest": 3}}, "+2": {"is_settled": false, "nearest_atoms_Å": {"N": [2.08, 2.09, 2.22, 2.22]}, "guest_off_its_site_Å": 0.53, "largest_move_of_a_host_atom_Å": 1.04, "the_cell's_moment_μB": 0, "highest_filled_orbital": {"eV": 0.25, "percent_on_the_guest": 4}, "lowest_empty_orbital": {"eV": 2.07, "percent_on_the_guest": 5}}, "+1": {"is_settled": false, "nearest_atoms_Å": {"N": [2.09, 2.1, 2.18, 2.18]}, "guest_off_its_site_Å": 0.52, "largest_move_of_a_host_atom_Å": 0.95, "the_cell's_moment_μB": 1, "moment_on_the_guest_μB": 0.03, "highest_filled_orbital": {"eV": 0.32, "percent_on_the_guest": 4}, "lowest_empty_orbital": {"eV": 2.5, "percent_on_the_guest": 5}}, "-1": {"is_settled": false, "nearest_atoms_Å": {"N": [2.16, 2.16, 2.17, 2.18]}, "guest_off_its_site_Å": 0.17, "largest_move_of_a_host_atom_Å": 0.16, "the_cell's_moment_μB": 1, "moment_on_the_guest_μB": 0.01, "highest_filled_orbital": {"eV": 0.51, "percent_on_the_guest": 4}, "lowest_empty_orbital": {"eV": 1.81, "percent_on_the_guest": 2}}, "-2": {"is_settled": false, "nearest_atoms_Å": {"N": [2.16, 2.16, 2.21, 2.22]}, "guest_off_its_site_Å": 0.05, "largest_move_of_a_host_atom_Å": 0.09, "the_cell's_moment_μB": 0, "highest_filled_orbital": {"eV": 0.6, "percent_on_the_guest": 3}, "lowest_empty_orbital": {"eV": 4.66, "percent_on_the_guest": 0}}}}, "DD-RSH-CAM": {"moments_and_shares": "Hirshfeld's and Voronoi's, in our DFT code", "nearest_atoms_of_the_replaced_atom_Å": {"N": [2.12, 2.12, 2.19, 2.21]}, "by_charge": {"+3": {"is_settled": false, "nearest_atoms_Å": {"N": [2.13, 2.21, 2.21, 2.27, 2.3]}, "guest_off_its_site_Å": 0.46, "largest_move_of_a_host_atom_Å": 1.84, "the_cell's_moment_μB": 1, "moment_on_the_guest_μB": 0.01, "highest_filled_orbital": {"eV": 0.62, "percent_on_the_guest": 2}, "lowest_empty_orbital": {"eV": 4.01, "percent_on_the_guest": 3}}, "+1": {"is_settled": false, "nearest_atoms_Å": {"N": [2.09, 2.1, 2.17, 2.17]}, "guest_off_its_site_Å": 0.52, "the_cell's_moment_μB": 1, "moment_on_the_guest_μB": 0.03, "highest_filled_orbital": {"eV": 0.34, "percent_on_the_guest": 4}, "lowest_empty_orbital": {"eV": 3.41, "percent_on_the_guest": 6}}, "-1": {"is_settled": false, "nearest_atoms_Å": {"N": [2.15, 2.18, 2.19, 2.2]}, "guest_off_its_site_Å": 0.12, "largest_move_of_a_host_atom_Å": 0.14, "the_cell's_moment_μB": 1, "moment_on_the_guest_μB": 0.02, "highest_filled_orbital": {"eV": 0.43, "percent_on_the_guest": 3}, "lowest_empty_orbital": {"eV": 2.94, "percent_on_the_guest": 4}}, "-2": {"is_settled": false, "nearest_atoms_Å": {"N": [2.16, 2.16, 2.22, 2.23]}, "guest_off_its_site_Å": 0.05, "largest_move_of_a_host_atom_Å": 0.09, "the_cell's_moment_μB": 0, "highest_filled_orbital": {"eV": 0.63, "percent_on_the_guest": 3}, "lowest_empty_orbital": {"eV": 5.27, "percent_on_the_guest": 0}}}}}, "structure": {"host": {"relaxed_in": "r²SCAN", "relaxed_by": "our DFT code", "cell": {"a": 11.845, "b": 3.271, "c": 5.736, "beta": 118.34}, "sites": [["Y", "2a", 0, 0, 0], ["Al", "2a", 0.2359, 0, 0.8852], ["Al", "2a", 0.4979, 0, 0.4855], ["Al", "2a", 0.7508, 0, 0.414], ["N", "2a", 0.053, 0, 0.6809], ["N", "2a", 0.3036, 0, 0.2896], ["N", "2a", 0.5731, 0, 0.2669], ["N", "2a", 0.7878, 0, 0.784]], "starting_structure": "an ordered model of a disordered alloy, made by putting other elements into a structure from the Materials Project or the Crystallography Open Database and relaxing it with the learned potential PET-OMat"}, "defect_in_r²SCAN": {"supercell_vectors_Å": [[0.0, -9.812, 0.0], [9.133, 0.0, 5.029], [-8.634, -4.906, 5.067]], "the_16_nearest_atoms_from_the_guest_by_charge_Å": {"+2, not settled": [["N", 1.73, 0.0, -1.18], ["N", -1.95, 0.0, -0.79], ["N", 0.39, 0.66, 2.07], ["N", 0.39, -0.67, 2.08], ["Al", -1.19, 0.0, -2.59], ["Y", 0.21, -2.99, 0.63], ["Y", 0.2, 2.99, 0.63], ["Al", 1.54, 1.6, -2.14], ["Al", 1.54, -1.6, -2.14], ["Al", -2.67, 1.62, -0.13], ["Al", -2.67, -1.62, -0.13], ["Al", 3.31, 0.0, -0.16], ["Al", -1.33, 1.48, 2.98], ["Al", -1.33, -1.48, 2.99], ["N", -0.21, 1.64, -3.22], ["N", -0.21, -1.64, -3.22]], "+1, not settled": [["N", 1.74, -0.02, -1.16], ["N", -1.96, -0.01, -0.76], ["N", 0.34, 0.7, 2.02], ["N", 0.34, -0.73, 2.02], ["Al", -1.22, -0.02, -2.55], ["Al", 1.53, 1.58, -2.11], ["Y", 0.2, 2.97, 0.67], ["Y", 0.2, -2.98, 0.66], ["Al", 1.53, -1.62, -2.11], ["Al", -2.67, 1.6, -0.1], ["Al", -2.67, -1.62, -0.1], ["Al", 3.29, -0.02, -0.1], ["Al", -1.28, 1.45, 2.98], ["N", -0.23, 1.62, -3.17], ["Al", -1.28, -1.48, 2.99], ["N", -0.23, -1.65, -3.17]], "-1, not settled": [["N", 0.21, 1.5, 1.53], ["N", 0.21, -1.51, 1.53], ["N", 1.57, -0.01, -1.5], ["N", -1.94, 0.0, -1.0], ["Al", -1.3, 0.0, -2.79], ["Al", 3.11, 0.0, -0.43], ["Y", 0.08, -3.15, 0.16], ["Y", 0.08, 3.15, 0.16], ["Al", -2.73, -1.6, -0.44], ["Al", -2.73, 1.6, -0.44], ["Al", 1.42, 1.6, -2.45], ["Al", 1.42, -1.61, -2.45], ["Al", -1.3, 1.57, 2.58], ["Al", -1.3, -1.58, 2.58], ["Al", 1.92, -1.57, 2.24], ["Al", 1.92, 1.57, 2.24]], "-2, not settled": [["N", 0.18, -1.64, 1.4], ["N", 0.18, 1.63, 1.4], ["N", 1.52, 0.0, -1.6], ["N", -1.95, 0.0, -1.08], ["Al", 3.06, 0.0, -0.53], ["Al", -1.32, 0.0, -2.86], ["Y", 0.04, 3.2, 0.03], ["Y", 0.04, -3.2, 0.04], ["Al", -1.27, 1.61, 2.46], ["Al", -1.27, -1.61, 2.46], ["Al", -2.74, -1.6, -0.52], ["Al", 1.85, -1.59, 2.1], ["Al", 1.85, 1.6, 2.1], ["Al", -2.75, 1.6, -0.53], ["N", 2.9, 0.0, 1.53], ["Al", 1.4, 1.6, -2.54]]}}}, "notes": {"on all the methods": ["Charges from +4 to −2 were calculated, in a supercell of 72 atoms whose images lie 9.8 Å apart. There, at one mean-value k-point, away from Γ, VASP relaxed 48 defect structures with PBEsol, and then, with r²SCAN, the best at each charge that the defect held. A relaxation stops, often at its first step in the second functional, once it is predicted to gain under 4 meV more in the first or 8 meV in the second (16 after its first step), and that gain is counted. One that runs out of steps may have up to 50 meV left. The size correction (after Kumagai and Oba) uses a static permittivity of 9.7 to 11.6 by axis.", "Only the nearest neighbours are listed, so longer bonds may be left out.", "Every value leaves out spin–orbit coupling, which in r²SCAN hardly changes the host's gap.", "The host was relaxed with its symmetry kept. On a coarser k-mesh that both codes took, VASP's gap with the supercell's PAW files differs from our DFT code's in HSE06 by −0.021 eV (−0.6%), and in DD-RSH-CAM by −0.032 eV (−0.8%).", "DD-RSH-CAM's share of exact exchange comes from the electronic permittivity in r²SCAN, and wasn't made self-consistent. Fitted to the screening in the random-phase approximation on r²SCAN's bands, its inverse range is 1.39 Å⁻¹.", "The search can miss a lower structure. In the quickest 59 settled defects of a random sample, twelve further random starting structures at each charge that they held lowered the least energy at some Fermi level by over 0.1 eV in 8, in r²SCAN's first supercell, and by up to 1.3 eV (26% of that gap). This record's search had no such random structures.", "To scale any error here, 0.1 eV is 2.7% of this crystal's gap in HSE06. The tests and other runs of ours that the methods' notes cite mostly used earlier builds of the programs."], "on r²SCAN": ["The band edges are HSE06's, by our DFT code, 3.7 eV apart, with the top placed by VASP. Aligned by the mean electrostatic potential, HSE06's valence-band top lies 0.67 eV below r²SCAN's, and its conduction-band bottom 0.05 eV above r²SCAN's, whose gap is 2.99 eV with the supercell's settings. Unless it is said below, a deep level stays put while those edges move, so its depth changes by that edge's shift.", "The defect's levels aren't settled, since at a charge of +4 and +3 a rearrangement reached the far half of the cell. Started from the same rearrangement, the perfect supercell gains nothing that matters in PBEsol, so the rearrangement is the defect's own, and reaches too far for this cell.", "The study goes on without counting those runs of the defect, so none of the numbers below is settled. That leaves no calculated state at a charge of +4, though one there may be stable. It may lie far lower, so any formation energy below may be far too high, and any charge beyond those that were calculated is a guess. As the Fermi level rises through the gap, the defect's charge goes from +2 to +1, then −1, then −2. (+2/+1) lies 0.61 eV above the valence-band top and 3.10 eV below the conduction-band bottom. (+1/−1) lies 1.20 eV above the valence-band top and 2.51 eV below the conduction-band bottom. It takes more than one electron at once (negative U), and there the charge 0 lies 0.17 eV higher. (−1/−2) lies 1.86 eV above the valence-band top and 1.85 eV below the conduction-band bottom.", "At a charge of −2, it has 4 N at 2.16 to 2.22 Å, where Y had 4 N at 2.12 to 2.21 Å. At a charge of −1, with one unpaired electron and 71% of the atoms' spin on two N, it has 4 N at 2.16 to 2.19 Å, where Y had 4 N at 2.12 to 2.21 Å. At a charge of +1, with one unpaired electron and 75% of the atoms' spin on two N, it has 4 N at 2.09 to 2.17 Å, where Y had 4 N at 2.12 to 2.21 Å, and lies 0.5 Å off the site, and 2 N atoms have moved 0.9 Å off their sites, and two N have formed a bond of 1.43 Å. At a charge of +2, it has 4 N at 2.09 to 2.22 Å, where Y had 4 N at 2.12 to 2.21 Å, and lies 0.5 Å off the site, and 2 N atoms have moved 1.0 Å off their sites, and two N have formed a bond of 1.33 Å.", "Where the energy is below zero, the defect would form until it had moved the Fermi level. These energies put the crystal 276 meV per atom above its competing phases of other formulas, so it is taken as level with them, which narrows the chemical potentials' range or fixes them.", "At a charge of −2 the defect can capture a hole from the valence-band top, which frees 1.86 eV. Its luminescence isn't settled, since its levels aren't, so these numbers are only for information. The atoms then move, by 1.7 amu^½ Å in mass-weighted distance, and give 0.49 eV to phonons, so the emission peaks at 1.37 eV. Of that relaxation, 0.21 eV is the correction for the cell's size, mostly for the ions' polarisation beyond it. The motion and its forces are only those within the cell. By the forces that set off that motion, the phonons' mean energy is 49 meV, and so the Huang–Rhys factor is 10. That makes the band 0.37 eV wide at half its height in the cold, and 0.43 eV at 300 K. The two states' parabolas cross 0.96 eV up, which is the classical barrier to capture without light. Any error in HSE06's gap passes into these energies.", "At a charge of +3 at least one starting structure didn't settle, or moved atoms too far out for this cell, and is left out.", "These further numbers aren't settled. States at a charge of +4 and +3 aren't counted, since a rearrangement reached the far half of the cell. If they are counted, then by r²SCAN's own states, at +4, +3, +2, +1, 0, −1 and −2, (+4/+3) lies 0.58 eV above the valence-band top, and (+3/+1) lies 0.75 eV above the valence-band top.", "The chemical potentials rest on energies at 0 K in r²SCAN, by our DFT code, of the elements, the host and any competing phases, each relaxed within its symmetry and searched for lower magnetic states in small cells. Those phases were picked from lists of known and predicted crystals by earlier calculations and learned potentials' estimates, so one may have been missed. Unmeasured cells that seem to be only the host with a little of the guest weren't counted.", "This Na has no valence electron left to give once the defect's charge is −2, so at +2 the further holes are on the host's atoms."], "on HSE06": ["The defect's levels aren't settled, since at a charge of +4 and +3 a rearrangement reached the far half of the cell. Started from the same rearrangement, the perfect supercell gains nothing that matters in PBEsol, so the rearrangement is the defect's own, and reaches too far for this cell. The study goes on without counting those runs of the defect, so none of the numbers below is settled. That leaves no calculated state at a charge of +4, though one there may be stable. It may lie far lower, so any formation energy below may be far too high, and any charge beyond those that were calculated is a guess.", "Our DFT code then relaxed the perfect cell and nine of the defect's structures in HSE06, on the same lattice. The perfect cell's atoms moved by up to 0.01 Å, which gained 0.02 eV, and the defect's structures were given the same moves beforehand. The valence-band top and the gap of 3.73 eV are HSE06's by our DFT code for the crystal's own cell, whose atoms were relaxed likewise, but on a k-mesh and with its symmetry kept. That widened the gap by 0.02 eV.", "At each structure's end our DFT code searched for a lower electronic state, with the net spin free. The atoms were held in that search, so it can miss a state that is lower only once they have moved. For the states that count it found none more than 0.03 eV lower.", "As the Fermi level rises through the gap, the defect's charge goes from +3 to +2, then +1, then −1, then −2. (+3/+2) lies 0.29 eV above the valence-band top and 3.44 eV below the conduction-band bottom. (+2/+1) lies 0.58 eV above the valence-band top and 3.15 eV below the conduction-band bottom. (+1/−1) lies 1.28 eV above the valence-band top and 2.45 eV below the conduction-band bottom. It takes more than one electron at once, but there the charge 0 lies 0.08 eV higher, so near that a negative U isn't shown. (−1/−2) lies 1.64 eV above the valence-band top and 2.09 eV below the conduction-band bottom.", "Counting from the valence-band top, the study from r²SCAN's energies, in HSE06's gap of 3.71 eV on r²SCAN's structure, has (+2/+1) at 0.61 eV; (+1/−1) at 1.20 eV; (−1/−2) at 1.86 eV.", "At a charge of −2, it has 4 N at 2.16 to 2.22 Å, where Y had 4 N at 2.12 to 2.21 Å. At a charge of −1, with one unpaired electron and 77% of the atoms' spin on two N, it has 4 N at 2.17 Å, where Y had 4 N at 2.12 to 2.21 Å. At a charge of +1, with one unpaired electron and 73% of the atoms' spin on two N, it has 4 N at 2.09 to 2.18 Å, where Y had 4 N at 2.12 to 2.21 Å, and lies 0.5 Å off the site, and 2 N atoms have moved 0.9 Å off their sites, and two N have formed a bond of 1.41 Å. At a charge of +2, it has 4 N at 2.08 to 2.22 Å, where Y had 4 N at 2.12 to 2.21 Å, and lies 0.5 Å off the site, and 2 N atoms have moved 1.0 Å off their sites, and two N have formed a bond of 1.26 Å. At a charge of +3, with one unpaired electron and 64% of the atoms' spin on two N, it has 5 N at 2.14 to 2.30 Å, where Y had 4 N at 2.12 to 2.21 Å, and lies 0.5 Å off the site, and one N atom has moved 1.8 Å towards the defect's site, and two N have formed a bond of 1.37 Å.", "The defect's own relaxation in HSE06 gained 0.04 eV at +3, 0.11 eV at +2, 0.03 eV at +1, 0.01 eV at 0, 0.01 eV at −1 and 0.01 eV at −2.", "At a charge of −1 the defect can capture an electron from the conduction-band bottom, which frees 2.09 eV. Its luminescence isn't settled, since its levels aren't, so these numbers are only for information. The atoms then move, by 1.8 amu^½ Å in mass-weighted distance, and give 0.72 eV to phonons, so the emission peaks at 1.37 eV. Of that relaxation, 0.20 eV is the correction for the cell's size, mostly for the ions' polarisation beyond it. The motion and its forces are only those within the cell. By the forces that set off that motion, the phonons' mean energy is 69 meV, and so the Huang–Rhys factor is 10. That makes the band 0.53 eV wide at half its height in the cold, and 0.56 eV at 300 K. The two states' parabolas cross 0.65 eV up, which is the classical barrier to capture without light. Any error in HSE06's gap passes into these energies.", "At a charge of +3 at least one starting structure didn't settle, or moved atoms too far out for this cell, and is left out. That near the valence-band top, and at so high a charge, (+3/+2) may not lie in the gap at all, given the error of the correction for the cell's size.", "These further numbers aren't settled. States at a charge of +4 and +3 aren't counted, since a rearrangement reached the far half of the cell before the hybrid's own relaxation. If they are counted, then by HSE06's own states, at +4, +3, +2, +1, 0, −1 and −2, (+4/+3) lies 0.60 eV above the valence-band top, and (+3/+1) lies 0.86 eV above the valence-band top.", "This Na has no valence electron left to give once the defect's charge is −2, so at +2 the further holes are on the host's atoms."], "on DD-RSH-CAM": ["The defect's levels aren't settled, since at a charge of +4 and +3 a rearrangement reached the far half of the cell. Started from the same rearrangement, the perfect supercell gains nothing that matters in PBEsol, so the rearrangement is the defect's own, and reaches too far for this cell. The study goes on without counting those runs of the defect, so none of the numbers below is settled. That leaves no calculated state at a charge of +4, though one there may be stable. It may lie far lower, so any formation energy below may be far too high, and any charge beyond those that were calculated is a guess.", "Our DFT code then relaxed the perfect cell and nine of the defect's structures in DD-RSH-CAM, on the same lattice. The perfect cell's atoms moved by up to 0.01 Å, which gained 0.03 eV, and the defect's structures were given the same moves beforehand. The valence-band top and the gap of 4.26 eV are DD-RSH-CAM's by our DFT code for the crystal's own cell, whose atoms were relaxed likewise, but on a k-mesh and with its symmetry kept. That widened the gap by 0.04 eV. DD-RSH-CAM's share of exact exchange falls from 100% at short range to 20% at long range, which is the inverse of the crystal's electronic permittivity, and is half way between at 0.3 Å.", "At each structure's end our DFT code searched for a lower electronic state, with the net spin free. The atoms were held in that search, so it can miss a state that is lower only once they have moved. For the states that count it found none more than 0.03 eV lower.", "It takes more than one electron at once, but there the charge +2 lies 0.01 eV higher, so near that a negative U isn't shown. (+1/−1) lies 1.64 eV above the valence-band top and 2.62 eV below the conduction-band bottom. It takes more than one electron at once (negative U), and there the charge 0 lies 0.22 eV higher. (−1/−2) lies 2.19 eV above the valence-band top and 2.07 eV below the conduction-band bottom.", "Counting from the valence-band top, the study from r²SCAN's energies, in HSE06's gap of 3.7 eV, has (+2/+1) at 0.61 eV; (+1/−1) at 1.20 eV; (−1/−2) at 1.86 eV. That puts (+2/+1) 3.10 eV, (+1/−1) 2.51 eV and (−1/−2) 1.85 eV below HSE06's conduction-band bottom.", "At a charge of −2, it has 4 N at 2.16 to 2.23 Å, where Y had 4 N at 2.12 to 2.21 Å. At a charge of −1, with one unpaired electron and 70% of the atoms' spin on one N, it has 4 N at 2.15 to 2.20 Å, where Y had 4 N at 2.12 to 2.21 Å. At a charge of +1, with one unpaired electron and 77% of the atoms' spin on two N, it has 4 N at 2.09 to 2.17 Å, where Y had 4 N at 2.12 to 2.21 Å, and lies 0.5 Å off the site, and 2 N atoms have moved 1.0 Å off their sites, and two N have formed a bond of 1.40 Å. At a charge of +3, with one unpaired electron and 67% of the atoms' spin on two N, it has 5 N at 2.13 to 2.30 Å, where Y had 4 N at 2.12 to 2.21 Å, and lies 0.5 Å off the site, and one N atom has moved 1.8 Å towards the defect's site, and two N have formed a bond of 1.36 Å.", "The defect's own relaxation in DD-RSH-CAM gained 0.07 eV at +3, 0.20 eV at +2, 0.05 eV at +1, 0.02 eV at 0, 0.07 eV at −1 and 0.01 eV at −2.", "At a charge of −2 the defect can capture a hole from the valence-band top, which frees 2.19 eV. Its luminescence isn't settled, since its levels aren't, so these numbers are only for information. The atoms then move, by 1.6 amu^½ Å in mass-weighted distance, and give 0.70 eV to phonons, so the emission peaks at 1.49 eV. Of that relaxation, 0.21 eV is the correction for the cell's size, mostly for the ions' polarisation beyond it. The motion and its forces are only those within the cell. By the forces that set off that motion, the phonons' mean energy is 65 meV, and so the Huang–Rhys factor is 11. That makes the band 0.50 eV wide at half its height in the cold, and 0.55 eV at 300 K. The two states' parabolas cross 0.79 eV up, which is the classical barrier to capture without light. Any error in DD-RSH-CAM's gap passes into these energies.", "At a charge of +3 at least one starting structure didn't settle, or moved atoms too far out for this cell, and is left out.", "These further numbers aren't settled. States at a charge of +4 and +3 aren't counted, since a rearrangement reached the far half of the cell before the hybrid's own relaxation. If they are counted, then by DD-RSH-CAM's own states, at +4, +3, +2, +1, 0, −1 and −2, (+4/+3) lies 1.07 eV above the valence-band top, and (+3/+1) lies 1.45 eV above the valence-band top."]}, "run_times": ["HSE06 single point, with a search for lower states, in our DFT code, 2 runs (72 atoms): 188 to 341 s each on 8 vCPUs (Intel Xeon).", "HSE06 relaxation, with a search for lower states, in our DFT code, 10 runs (72 atoms): 165 to 1,168 s each on 8 vCPUs (AMD EPYC, Intel Xeon).", "HSE06 band edges of the host in our DFT code (8 atoms): 15 s on 16 vCPUs (AMD EPYC).", "HSE06 relaxation of the host's own cell in our DFT code (8 atoms): 34 s on 8 vCPUs (AMD EPYC).", "HSE06 band edges of the host in our DFT code (8 atoms): 35 s on 8 vCPUs (Intel Xeon).", "DD-RSH-CAM single point, with a search for lower states, in our DFT code, 2 runs (72 atoms): 455 to 946 s each on 8 vCPUs (AMD EPYC, Intel Xeon).", "DD-RSH-CAM relaxation, with a search for lower states, in our DFT code, 10 runs (72 atoms): 224 to 1,398 s each on 8 vCPUs (AMD EPYC, Intel Xeon).", "DD-RSH-CAM band edges of the host in our DFT code (8 atoms): 25 s on 16 vCPUs (AMD EPYC).", "DD-RSH-CAM relaxation of the host's own cell in our DFT code (8 atoms): 42 s on 8 vCPUs (AMD EPYC).", "DD-RSH-CAM band edges of the host in our DFT code (8 atoms): 39 s on 8 vCPUs (AMD EPYC)."]}